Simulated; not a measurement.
{"fragment": "cyclo[C(CH3)(SiCl2)CHCHCHCH]", "formula": "SiC6H7Cl2", "face": "PtSi(011)", "about": "Part of a network of reactions for the thermal atomic layer deposition of PtSi on itself. The slab was cut from the crystal at rev-vdW-DF2's lattice (a = 5.657, b = 3.626, c = 5.967 Å), and is 8.2 Å thick, with its lowest 50% of atoms held and Si outermost. In rev-vdW-DF2 it had the lowest surface energy of 37 endings of 9 low-index faces that aren't polar, each in its smallest cell, at chemical potentials midway between those of the film's equilibria with its two neighbouring solids. In rev-vdW-DF2's tests of this slab with Cl, CO and an adatom, a finer k-mesh than the energies' moved an energy of adsorption by up to 0.02 eV (1.4%), and more held layers by 0.11 eV (9.7%), where the percentages are of those energies' mean size.", "method": "Plane-wave PAW DFT. rev-vdW-DF2 made the structures and vibrations, from starts that learned potentials proposed, and r²SCAN+rVV10, optB88-vdW and RPBE are single points on those structures. optB88-vdW is close kin to rev-vdW-DF2, so their agreement shows little, and RPBE has no dispersion, so it binds large fragments too weakly. A star marks what is adsorbed. Each fragment is alone in its cell on a clean face, where a film that grows is crowded and rough. Energies are electronic, with no zero-point energy unless they say so. The slab is Pt48Si48, with its lowest 48 atoms held, in a cell of 1.58 nm² by 25 Å, with a dipole correction. Its k-mesh is 2×2 shifted for structures and 2×2 shifted for energies, which are extrapolated from a Gaussian smearing of 0.2 eV. Each energy had a search for lower electronic states. rev-vdW-DF2's also tested for a magnet, and the other methods have spin only where it found one. Free molecules and solids were relaxed in rev-vdW-DF2 too, in cells and meshes of their own, and each method has one cutoff for them and the slab. Atoms count as bonded within 1.22 times the sum of their covalent radii plus 0.1 Å, and hollows of different stacking aren't told apart. Wavenumbers are with the slab held still, so by the reduced mass the stretch of a bond to one of its atoms is too low, by up to about half where that atom is much the lighter.", "search": "The learned potential PET-MAD relaxed 112 starts, which were made by docking it at random sites. It then tried 96 changes to the lowest. Another learned potential relaxed 144 more starts. DFT relaxed 5 of the proposed structures.", "known_errors": ["Against 9 binding energies of H, O and small molecules on Ru, Rh and Ir, derived from measurements, the mean absolute error was 0.33 eV (29% of the mean size) in rev-vdW-DF2, 0.49 (43%) in r²SCAN+rVV10, 0.33 (29%) in optB88-vdW and 0.29 (25%) in RPBE. In rev-vdW-DF2, all of them were too strong. RPBE's error is mostly that of NH₃ and two alkanes, which it binds too weakly or not at all. In rev-vdW-DF2, 7 differences between them of over 0.2 eV (0.61 on average) were 25% off, and 100% had the right sign. So rev-vdW-DF2 missed our pass mark (0.2 eV and 25%, with differences under 50% off and 85% right in sign). Trends between faces are barely tested. No measured case had a halogen, a precursor or a large ligand, or was on Mo or a compound.", "A random 75 early fragments were searched again, about three times as hard and from another seed. In rev-vdW-DF2 that found a state over 0.1 eV lower (3% of a mean formation energy) in 6 of them, by at most 0.8 eV. The larger ones among them had had about 50 to 65 starts on PET-MAD, where later ones have 112."], "first_starts_that_became_something_else_on_PET-MAD": {"cyclo[C(CH3)(SiCl)CHCHCHCH]* + Cl*": 7, "[CH3][C]12[CH][CH][CH][CH]1[Si]2[Cl]* + Cl*": 5, "(MeCp)* + SiCl2*": 4, "cyclo[C(CH3)CH(SiCl2)CHCHCH]*": 3, "others": 5}, "formation_energy_eV": {"reaction": "6 CH4(g) + SiH4(g) + 2 HCl(g) → cyclo[C(CH3)(SiCl2)CHCHCHCH]* + 11.5 H2(g)", "rev-vdW-DF2": 2.35, "r²SCAN+rVV10": 2.79, "optB88-vdW": 2.26, "RPBE": 5.26, "range": "3.00 eV, 95% of their mean size (0.53 eV without RPBE)", "signs": "agree"}, "in_rev-vdW-DF2": {"bonded": "Si to 1 Pt; C to 1 Si (×2)", "bonds_to_the_slab_Å": {"Si6–Pt(s)": [2.39], "C9–Si(s)": [1.97], "C15–Si(s)": [1.99]}, "own_bonds_Å": {"C1–C5": 1.54, "C5–Si6": 1.89, "Si6–Cl7": 2.1, "Si6–Cl8": 2.1, "C5–C9": 1.57, "C9–C11": 1.5, "C11–C13": 1.35, "C5–C15": 1.57, "C13–C15": 1.5}, "bader_charge_e": -0.87, "bader_charges_e": {"C1": 0.02, "C5": -0.6, "Si6": 2.26, "Cl7": -0.75, "Cl8": -0.75, "C9": -0.58, "C11": -0.04, "C13": -0.04, "C15": -0.56}, "work_function_eV": {"clean": 5.07, "with_it": 4.83}, "d_band_centre_of_the_bonded_atoms_when_clean_eV": -3.52, "largest_move_of_a_slab_atom_Å": 0.19, "poses_and_their_eV_above_it_on_the_structures_mesh": [["Si to 1 Pt; C to 1 Si (×2)", 0.0], ["Si to 1 Pt; C to 1 Si (×2)", 0.13], ["Si to 1 Pt; Cl to 1 Si; C to 1 Si (×2)", 0.43], ["Si to 1 Pt; Cl to 1 Si; C to 1 Si (×2)", 0.57]], "structure_Å": "C1 0.00 0.00 3.94; H2 -0.80 -0.68 4.25; H3 -0.23 1.00 4.32; H4 0.94 -0.34 4.39; C5 0.12 0.02 2.41; Si6 -1.43 0.65 1.53; Cl7 -1.70 2.59 2.29; Cl8 -3.05 -0.43 2.30; C9 0.55 -1.40 1.89; H10 0.11 -2.21 2.50; C11 2.04 -1.31 1.94; H12 2.69 -2.19 1.90; C13 2.47 -0.03 1.99; H14 3.52 0.27 1.97; C15 1.33 0.93 1.98; H16 1.45 1.81 2.64; Pt(s) -0.87 0.45 -0.78; Si(s) 0.05 -1.68 0.01; Si(s) 1.22 1.54 0.09"}, "run_times": ["a search for a fragment's poses with the learned potential PET-MAD (112 atoms): 701 s on 16 vCPUs (AMD EPYC).", "relaxations with a learned potential, and not DFT (112 atoms): 17 s on one shared H100.", "rev-vdW-DF2 relaxation of a slab, 6 runs (96 to 112 atoms): 43 to 954 s each on 16 vCPUs (AMD EPYC, Intel Xeon).", "rev-vdW-DF2 single point on a slab, with a search for lower electronic states, 3 runs (96 to 112 atoms): 25 to 295 s each on 16 vCPUs (AMD EPYC).", "r²SCAN+rVV10 single point on a slab, with a search for lower electronic states, 2 runs (96 to 112 atoms): 137 to 817 s each on 16 vCPUs (AMD EPYC, Intel Xeon).", "optB88-vdW single point on a slab, with a search for lower electronic states, 2 runs (96 to 112 atoms): 42 to 53 s each on 16 vCPUs (AMD EPYC).", "RPBE single point on a slab, with a search for lower electronic states, 2 runs (96 to 112 atoms): 25 to 45 s each on 16 vCPUs (AMD EPYC, Intel Xeon).", "rev-vdW-DF2 force constants of an adsorbate by finite differences in the DFT code, 3 runs (112 atoms): 739 to 1,862 s each on 16 vCPUs (AMD EPYC, Intel Xeon)."]}